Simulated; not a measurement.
{"formula": "Ru6ZnSi5", "space_group": "Immm", "property": "surface energy and work function", "of": {"face": "(0 0 1)", "terminations": ["Ru2ZnSi, with Ru2Si2 at 2.08 Å beneath it as cut", "Ru2Si2, with Ru2Si2 at 2.03 Å beneath it as cut"]}, "method": {"name": "r²SCAN on a slab", "program": "dft", "known_error": "In our r²SCAN tests, work functions were 0.2 eV too low on average and up to 0.7 (37 faces of 16 crystals), and five elements' mean surface energies within 21% of measurement; compounds' are untested."}, "notes": ["The surface stress is rough: in our test on one face of a metal, it went from 0.8 to 1.9 N/m with the mesh and the thickness.", "The cut breaks 24.9 Ru–Si (2.50 to 2.55 Å), 16.6 Ru–Ru (2.95 Å), 8.3 Ru–Zn (2.59 Å) and 8.3 Zn–Si (2.89 Å) bonds per nm², for the two new faces together.", "The slab's two sides differ, so its energy and stress are their means, and any pair of numbers is in the order of the terminations.", "The slab is bare and stoichiometric. A learned potential (PET-OMat) chose its cut and starting positions, from which r²SCAN relaxed it, with its middle held. A reconstruction may have been missed, and no other thickness was tried."], "structure": {"cell": {"a": 4.122, "b": 5.851, "c": 12.377}, "sites": [["Ru", "4g", 0, 0.2594, 0], ["Ru", "8l", 0, 0.2446, 0.3294], ["Zn", "2b", 0, 0.5, 0.5], ["Si", "2c", 0.5, 0.5, 0], ["Si", "4i", 0, 0, 0.1636], ["Si", "4j", 0.5, 0, 0.3326]], "relaxed_in": "r²SCAN", "starting_structure": "a guess, made by putting other elements into another crystal's structure, and relaxing or resizing it with learned potentials", "slab": {"atoms": 24, "thickness_A": 12.4, "surface_cell": {"a": 4.12, "b": 5.85, "gamma": 90.0}}}, "values": {"mean_surface_energy_J_per_m2": 1.91, "work_function_eV": [4.77, 4.88], "mean_tensile_surface_stress_averaged_over_directions_N_per_m": 3.9, "outer_atoms_move_out_from_slab_middle_A": [{"Ru": -0.12, "Si": -0.04, "Zn": 0.25}, {"Ru": -0.02, "Si": -0.03}]}, "ground_state": {"method": "r²SCAN", "program": "dft", "energy_above_hull_meV_per_atom": 0, "magnetic_order": "none"}, "run_times": {"this_property": ["The learned potential PET-OMat, first guess at the structure, which DFT may not use (12 atoms): 10 s on 4 vCPUs (AMD EPYC).", "The learned potential PET-OMat, screening and relaxations of candidate slabs, 3 runs (at most 112 atoms): from 27 s (1 face) to 4.7 min (15 faces) on 16 vCPUs (AMD EPYC), summing to 6.1 min.", "r²SCAN relaxation in a fixed cell, 4 runs (cell with vacuum): from 38 s (24 atoms, 63 k-points, 5 steps) to 1.8 min (48 atoms, 30 k-points, 6 steps) on 16 vCPUs (Intel Xeon), summing to 5.1 min.", "r²SCAN single point, 8 runs: from 45 s (24 atoms, 140 k-points, cell with vacuum) to 1.9 min (12 atoms, 1,600 k-points) on 16 vCPUs (Intel Xeon), summing to 9.7 min.", "Together these used 5.6 vCPU-hours.", "These runs were for 4 cuts of its faces together."]}}